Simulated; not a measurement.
{"formula": "Cs3ScNp2Te6", "space_group": "C2/m", "property": "band gap", "method": {"name": "HSE06, without phonons or spin–orbit coupling", "program": "dft", "known_error": "We have no test on such magnets, and in our tests on four magnetic dioxides of actinides HSE06 missed the measured gap by 0.3 eV on average."}, "notes": ["The least direct gap is taken within one spin.", "Spin–orbit coupling, which is left out, splits the 5f bands of neptunium, and may change this gap markedly.", "HSE06 with spin–orbit coupling isn't set up here for magnets.", "Coordinates of k are in the reciprocal axes of the conventional cell.", "The remaining notes are on the crystal's structure and ground state.", "A partly filled 5f shell has several states in r²SCAN, and a calculation can end in one that is up to 0.1 eV per atom above the lowest, with another gap and another ranking of the magnetic orders.", "The ground state's moments on neptunium are the spins alone, without the orbital moments that spin–orbit coupling brings. The real moments on neptunium, and their order, may be quite different, or they may vanish.", "r²SCAN+rVV10 can choose the wrong magnetic order, or give one to a crystal that really has none."], "caution": "Some of these results are doubtful; see the notes after them.", "values": {"band_gap_eV": 1.3, "gap_type": "indirect", "valence_top_at": "Γ", "conduction_bottom_at": "zone-boundary point k = (0, 1, 0)", "least_direct_gap_eV": 1.77, "least_direct_gap_at": "zone-boundary point k = (0, 1, 0)", "band_gap_with_spin_orbit_eV": null}, "structure": {"cell": {"a": 7.828, "b": 13.594, "c": 9.226, "beta": 106.63}, "sites": [["Cs", "2a", 0, 0, 0], ["Cs", "4g", 0, 0.327, 0], ["Sc", "2d", 0, 0.5, 0.5], ["Np", "4h", 0, 0.1656, 0.5], ["Te", "4i", 0.2477, 0, 0.6929], ["Te", "8j", 0.221, 0.3421, 0.6895]], "relaxed_in": "r²SCAN+rVV10", "starting_structure": "a calculated one from the Alexandria database"}, "ground_state": {"method": "r²SCAN+rVV10", "program": "dft", "energy_above_hull_meV_per_atom": null, "band_gap_eV": 0.67, "band_gap_with_spin_orbit_eV": 0.4, "magnetic_order": "ferromagnetic", "kind_of_order_is_decided_in_this_method": false}, "notes_on_the_results": {"notes": ["Both edges belong to the majority spin.", "HSE06's state is the lower of two that were found with the d or f orbitals filled differently, by 15 meV per atom.", "The remaining notes are on the crystal's structure and ground state.", "The magnetic order is undecided, since the states that were compared may fill their orbitals differently.", "The gap depends on the magnetic order: on the k-points of the final runs in r²SCAN+rVV10, an order with opposed spins at +2.3 meV per Np has a gap about 0.3 eV wider than the given order's.", "A run with spin–orbit coupling can settle in several states, so it was started both afresh and from the saved density of a run without the coupling. The start from the density gives the values with the coupling, since it ended 176 meV per Np atom below the fresh start, which had a gap of 0.06 eV. These starts can't rule out a still lower state. Each run that read the density was on the DFT code, and its time includes a repeat of the run that saved it."]}, "run_times": {"this_property": ["HSE06 single point with band energies, 2 runs (12 atoms, 18 k-points, bands at 4 k-points, spin-polarised): 12 to 24 min each on 16 vCPUs (Intel Xeon).", "PBEsol+U single point, 2 runs (12 atoms, 8 k-points, spin-polarised): 26 s to 4.6 min each on 4 vCPUs (Intel Xeon).", "PBEsol+U search for the lowest filling of the orbitals (12 atoms, 8 k-points, spin-polarised, light settings): 3.5 min on 4 vCPUs (Intel Xeon).", "Together these used 10 vCPU-hours."]}}